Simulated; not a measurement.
{"film": "amorphous In–Ga–Zn oxide (In:Ga:Zn = 5:1:6)", "defect": "none", "method": "Plane-wave PAW DFT in VASP 6.6.1, with the potentials In_d, Ga_d_GW, Zn, O and H, at 450 eV, in a periodic amorphous cell of about 72 metal atoms, made self-consistent at the one k-point (¼, ¼, ¼). Each run begins with a rough one in PBEsol, which in a charged cell gives a BRMIX warning, as it starts from neutral atoms. Every run is a single point at a structure that r²SCAN relaxed in our DFT code, in a cell that a learned potential had quenched. r²SCAN and LAK are meta-GGAs, and HSE06 is a screened hybrid. A quadrupole coupling, as NMR sees it, is C_Q = eQV_zz/h, where V_zz is the largest principal value in size of the electric field gradient at the nucleus, with the atoms at rest and no spin. η is that tensor's asymmetry, from 0 to 1, and near 1 the sign of C_Q means little. Q is 2.85783 for ²H, −25.58 for ¹⁷O, 772 for ¹¹⁵In, 107 for ⁷¹Ga and 122 for ⁶⁷Zn, in mb (Pyykkö, Mol. Phys. 116, 1328, 2018), the last good to 8%. The cores are frozen, so their polarisation is left out. Semicore r²SCAN frees the s and p shells under the metals' d shells, with their _sv_GW potentials at 520 eV. In, Ga and Zn count as bonded to O within 2.65, 2.35 and 2.5 Å, and to H within 2.45, 2.2 and 2.25, and H to O within 1.3.", "film's_making": "The film is modelled by 7 cubic, periodic and stoichiometric cells of 162 atoms, with no surface and no hydrogen of their own. A learned potential cooled each from a melt, at 10 K/ps from 1,900 to 700 K, at no pressure. 1 more of this film's cells was dropped for beginning to crystallise. r²SCAN relaxed the cells to zero pressure, though a cube keeps a shear stress of about 1 GPa, and aged them: it put a vacancy (neutral, and +2) or a proton at each O, or a hydride beside each metal atom, relaxed, undid that and relaxed again, and kept any form that was over 0.04 eV lower with no O–O or metal–metal bond. A wider search can still find lower ones. A sputtered or ALD film isn't made so, and its structure may differ.", "known_errors": "Against PySCF's r²SCAN with all electrons in 11 small molecules, the gradients at In, Ga and Zn were on average 10 to 12% too small with the usual potentials, and 2 to 4% with semicore ones, which free the next s and p shells. With either they were about 4% too small at O, and 3% too large at H. In four cells of amorphous InGaZnO₄, semicore potentials raised In's by 10%, Ga's by 9% and Zn's by 4%. No value here is corrected for that. In five defects' cells with the usual potentials, a cutoff of 600 eV or four k-points moved an element's in r²SCAN by under 1% on average. No larger cell was tried, and no second code has repeated a film.", "lab_check": "Against seven measured couplings of Zn, Ga and O in crystalline oxides and hydroxides, r²SCAN's median miss was 20%, which misses our bar of 15%, LAK's 20% and HSE06's 18%. r²SCAN's were 20 to 26% too small at three Ga, 43% at the one Zn, and up to 17% too large at three O. With semicore potentials, which we tried afterwards, its median miss was 18%. We found none at In or H, or in a film.", "series": "Quadrupole couplings: perfect cells of amorphous In–Ga–Zn oxide (In:Ga:Zn = 5:1:6)", "cell": {"name": "cell 2", "atoms": "In30 Ga6 Zn36 O90", "side_Å": 12.76, "film's_density_g/cm³": 6.14}, "¹¹⁵In": {"columns": "the atom (and its neighbours), its shortest and longest bonds in Å, C_Q in MHz in r²SCAN, LAK, HSE06 and semicore r²SCAN, and η in r²SCAN", "rows": ["0 (6 O) 2.13 2.24 80 80 84 -85 0.88", "1 (6 O) 2.10 2.35 260 259 274 283 0.12", "2 (6 O) 2.09 2.44 221 220 233 242 0.93", "3 (6 O) 2.14 2.30 95 93 102 107 0.88", "4 (5 O) 2.05 2.25 151 150 159 178 0.33", "5 (4 O) 2.05 2.10 157 157 165 177 0.81", "6 (6 O) 2.18 2.24 113 111 121 136 0.67", "7 (5 O) 2.08 2.22 -173 -170 -186 -193 0.49", "8 (5 O) 2.10 2.25 -217 -215 -231 -243 0.96", "9 (5 O) 2.06 2.38 -307 -307 -327 -330 0.60", "10 (5 O) 2.03 2.32 -247 -247 -261 -263 0.49", "11 (5 O) 2.06 2.24 -248 -246 -262 -267 0.33", "12 (5 O) 2.08 2.26 222 218 233 242 0.52", "13 (6 O) 2.12 2.26 -111 -110 -117 -139 0.66", "14 (6 O) 2.05 2.43 -239 -239 -253 -253 0.66", "15 (5 O) 2.05 2.22 126 125 132 137 0.76", "16 (5 O) 2.13 2.54 -187 -184 -196 -198 0.75", "17 (5 O) 2.08 2.18 173 171 185 203 0.08", "18 (6 O) 2.13 2.23 -101 -99 -107 -121 0.42", "19 (6 O) 2.10 2.35 192 189 201 206 0.73", "20 (5 O) 2.09 2.31 336 329 354 379 0.42", "21 (5 O) 2.09 2.22 -147 -145 -156 161 0.99", "22 (4 O) 2.03 2.10 -173 -173 -186 -197 0.34", "23 (5 O) 2.07 2.20 210 207 221 234 0.53", "24 (5 O) 2.05 2.44 256 255 269 287 0.43", "25 (7 O) 2.10 2.59 -185 -184 -194 -193 0.59", "26 (6 O) 2.10 2.25 154 152 163 170 0.83", "27 (6 O) 2.07 2.35 -218 -217 -228 -221 0.86", "28 (6 O) 2.14 2.33 161 160 -169 -170 0.98", "29 (6 O) 2.11 2.29 -110 -109 -116 -112 0.16"], "mean_size_of_C_Q_MHz": {"all": {"r²SCAN": 186, "LAK": 184, "HSE06": 196, "semicore r²SCAN": 204}, "the 14 with 5 O": {"r²SCAN": 214, "LAK": 212, "HSE06": 227, "semicore r²SCAN": 237}, "the 13 with 6 O": {"r²SCAN": 158, "LAK": 157, "HSE06": 167, "semicore r²SCAN": 173}}}, "⁷¹Ga": {"columns": "the atom (and its neighbours), its shortest and longest bonds in Å, C_Q in MHz in r²SCAN, LAK, HSE06 and semicore r²SCAN, and η in r²SCAN", "rows": ["30 (4 O) 1.80 1.85 10.1 10.2 10.6 10.6 0.49", "31 (4 O) 1.79 1.90 19.1 19.2 19.9 20.5 0.76", "32 (4 O) 1.81 1.88 -23.0 -23.0 -23.9 -25.5 0.85", "33 (4 O) 1.82 1.92 -16.0 -15.9 -16.6 -17.8 0.63", "34 (5 O) 1.86 2.14 -22.7 -22.8 -23.6 -24.9 0.55", "35 (4 O) 1.83 1.88 19.3 19.3 20.0 21.0 0.59"], "mean_size_of_C_Q_MHz": {"all": {"r²SCAN": 18.4, "LAK": 18.4, "HSE06": 19.1, "semicore r²SCAN": 20.0}, "the 5 with 4 O": {"r²SCAN": 17.5, "LAK": 17.5, "HSE06": 18.2, "semicore r²SCAN": 19.1}}}, "⁶⁷Zn": {"columns": "the atom (and its neighbours), its shortest and longest bonds in Å, C_Q in MHz in r²SCAN, LAK, HSE06 and semicore r²SCAN, and η in r²SCAN", "rows": ["36 (5 O) 2.01 2.19 10.2 10.5 10.4 10.7 0.06", "37 (4 O) 1.90 2.01 14.7 14.8 15.1 15.5 0.37", "38 (4 O) 1.95 2.12 23.1 23.7 23.4 24.7 0.52", "39 (4 O) 1.93 2.25 26.2 26.7 26.6 27.1 0.10", "40 (4 O) 1.91 1.97 -16.5 -16.8 -17.2 -17.7 0.82", "41 (4 O) 1.94 1.99 17.2 17.6 17.7 17.9 0.49", "42 (4 O) 1.94 2.12 27.7 28.1 -28.4 28.6 0.98", "43 (5 O) 1.96 2.19 -18.7 -19.0 -19.4 -18.7 0.23", "44 (4 O) 1.91 1.99 -12.2 -12.3 -12.8 -12.4 0.53", "45 (4 O) 2.01 2.08 21.6 22.2 21.8 23.0 0.26", "46 (4 O) 1.90 2.16 -23.2 -23.6 -24.0 23.9 0.97", "47 (4 O) 1.92 2.00 9.9 10.1 10.2 10.9 0.50", "48 (4 O) 1.91 1.99 -14.6 -14.8 -15.3 -14.3 0.68", "49 (4 O) 1.95 2.10 -21.5 -21.9 -22.3 -23.2 0.25", "50 (5 O) 1.93 2.29 18.0 18.4 18.1 18.7 0.45", "51 (4 O) 1.94 2.02 -19.4 -19.7 -20.2 -19.2 0.83", "52 (4 O) 1.94 2.07 33.9 34.6 34.1 35.5 0.35", "53 (4 O) 1.92 2.02 -15.3 -15.6 -15.9 -15.5 0.89", "54 (4 O) 1.90 2.06 21.3 21.8 21.8 21.5 0.59", "55 (4 O) 1.93 2.02 18.5 18.8 18.8 19.0 0.32", "56 (5 O) 2.02 2.22 24.6 25.2 24.8 26.3 0.55", "57 (4 O) 1.91 2.02 23.1 23.5 23.2 24.8 0.52", "58 (4 O) 1.92 2.03 27.0 27.5 27.4 28.4 0.70", "59 (4 O) 1.89 2.07 34.2 34.9 34.9 34.8 0.67", "60 (4 O) 1.91 2.34 31.4 32.1 31.8 33.2 0.57", "61 (4 O) 1.92 2.08 -22.4 -22.8 -23.5 -23.0 0.42", "62 (5 O) 1.95 2.30 -14.6 -14.9 -15.1 -15.3 0.54", "63 (4 O) 1.90 2.06 -14.2 -14.3 -14.7 -14.9 0.45", "64 (5 O) 1.98 2.43 -15.8 -16.3 -16.5 -16.7 0.58", "65 (4 O) 1.91 2.07 30.9 31.4 31.3 32.2 0.42", "66 (5 O) 2.02 2.24 17.1 17.5 17.2 19.3 0.41", "67 (4 O) 1.96 2.02 18.1 18.4 18.3 18.9 0.94", "68 (4 O) 1.97 2.05 16.6 17.1 17.2 17.7 0.65", "69 (4 O) 1.90 1.99 -14.3 -14.6 -15.1 -15.5 0.44", "70 (4 O) 1.93 2.11 -21.5 -21.9 -22.5 -22.8 0.81", "71 (4 O) 1.94 2.02 30.8 31.4 31.4 31.2 0.61"], "mean_size_of_C_Q_MHz": {"all": {"r²SCAN": 20.6, "LAK": 21.0, "HSE06": 21.1, "semicore r²SCAN": 21.5}, "the 29 with 4 O": {"r²SCAN": 21.4, "LAK": 21.8, "HSE06": 22.0, "semicore r²SCAN": 22.3}, "the 7 with 5 O": {"r²SCAN": 17.0, "LAK": 17.4, "HSE06": 17.4, "semicore r²SCAN": 18.0}}}, "¹⁷O": {"columns": "the atom (and its neighbours), its shortest and longest bonds in Å, C_Q in MHz in r²SCAN, LAK, HSE06 and semicore r²SCAN, and η in r²SCAN", "rows": ["72 (In2Zn2) 2.10 2.24 2.03 1.89 2.17 2.03 0.34", "73 (In3Zn) 2.12 2.19 -3.45 -3.23 -3.64 -3.43 0.91", "74 (InZn3) 1.97 2.19 2.81 2.63 2.90 2.78 0.71", "75 (InZn3) 2.00 2.11 -3.40 -3.19 -3.62 -3.38 0.28", "76 (In2Zn) 1.90 2.16 3.26 2.95 3.51 3.27 0.56", "77 (InGaZn2) 1.92 2.15 -2.00 -1.94 -2.00 -2.00 0.56", "78 (In2Zn2) 1.94 2.20 -1.31 -1.22 -1.38 -1.30 0.39", "79 (In2Zn) 1.95 2.14 4.72 4.34 5.03 4.71 0.71", "80 (In2Zn2) 1.91 2.30 3.15 2.99 3.33 3.14 0.75", "81 (In3Zn) 1.98 2.35 -3.52 -3.33 -3.74 -3.51 0.31", "82 (InGaZn2) 1.80 2.15 2.58 2.48 2.67 2.58 0.81", "83 (InGaZn2) 1.83 2.34 -1.85 -1.78 -1.90 -1.86 0.32", "84 (In4) 2.13 2.35 -1.11 -0.91 -1.27 -1.11 0.79", "85 (In3Zn) 2.14 2.25 -1.68 -1.53 -1.86 -1.67 0.93", "86 (InZn3) 2.00 2.17 1.84 1.64 1.98 1.85 0.56", "87 (Zn4) 1.90 2.03 -3.56 -3.45 -3.65 -3.54 0.53", "88 (In3) 2.10 2.10 4.86 4.43 5.14 4.86 0.37", "89 (InZn3) 1.90 2.25 -1.39 -1.30 -1.45 -1.38 0.76", "90 (In2Zn) 1.99 2.16 4.49 3.96 4.82 4.49 0.43", "91 (In3Zn) 2.06 2.20 -1.94 -1.74 -2.11 -1.94 0.55", "92 (InZn3) 1.98 2.15 1.04 0.95 1.11 1.03 0.61", "93 (InZn3) 1.93 2.20 -2.31 -2.21 -2.43 -2.30 0.44", "94 (In2Zn2) 1.97 2.33 2.17 2.03 2.29 2.15 0.91", "95 (In2Zn2) 2.01 2.22 -2.23 -2.21 -2.16 -2.20 0.10", "96 (InGaZn) 1.91 2.08 -3.39 -3.25 -3.51 -3.39 0.54", "97 (In3) 2.07 2.20 -2.98 -2.79 -3.18 -2.97 0.95", "98 (In2Zn2) 1.99 2.15 -2.46 -2.23 -2.72 -2.46 0.06", "99 (In2GaZn) 1.87 2.26 -2.07 -1.90 -2.21 -2.09 0.85", "100 (InZn2) 2.00 2.10 3.40 3.12 3.57 3.39 0.40", "101 (In2GaZn) 1.95 2.33 -1.04 -0.94 -1.15 -1.04 0.47", "102 (In4) 2.12 2.21 1.82 1.63 1.99 1.81 0.78", "103 (In2GaZn) 1.92 2.25 2.86 -2.72 2.96 2.86 0.97", "104 (In4) 2.07 2.28 1.99 1.85 2.09 1.98 0.93", "105 (GaZn2) 1.82 1.99 -2.84 -2.75 -2.98 -2.85 0.66", "106 (In3Zn) 1.98 2.38 -1.71 -1.64 -1.81 -1.71 0.37", "107 (In3) 2.03 2.23 5.39 5.00 5.67 5.39 0.45", "108 (In2Zn2) 2.00 2.19 3.22 3.05 3.36 3.21 0.94", "109 (InGaZn2) 1.90 2.12 -1.25 -1.12 -1.37 -1.25 0.49", "110 (GaZn2) 1.85 1.99 2.29 2.14 -2.43 2.28 0.98", "111 (InZn3) 1.98 2.17 -5.00 -4.82 -5.21 -4.97 0.23", "112 (InZn3) 1.93 2.43 -2.46 -2.25 -2.64 -2.45 0.80", "113 (InZn3) 1.92 2.18 -2.28 -2.08 -2.48 -2.27 0.52", "114 (In2Zn2) 1.97 2.15 -2.17 -2.02 -2.34 -2.17 0.91", "115 (In2Zn2) 1.97 2.18 -1.47 -1.30 -1.65 -1.49 0.58", "116 (InGaZn2) 1.83 2.25 4.52 4.24 4.73 4.52 0.41", "117 (InZn3) 1.96 2.17 -1.20 -1.16 -1.21 -1.18 0.36", "118 (In2Ga) 1.83 2.19 4.65 4.32 4.87 4.66 0.68", "119 (In4) 2.15 2.23 1.36 1.26 -1.50 1.35 0.99", "120 (In2Zn2) 2.01 2.59 2.89 2.68 3.00 2.88 0.68", "121 (InGaZn2) 1.88 2.19 -2.91 -2.87 -2.98 -2.93 0.90", "122 (In2GaZn) 1.94 2.22 -1.28 -1.31 -1.26 -1.29 0.72", "123 (InZn3) 1.92 2.14 -3.25 -3.08 -3.45 -3.22 0.60", "124 (In3Ga) 1.86 2.35 3.21 2.94 3.45 3.22 0.86", "125 (InGaZn2) 1.88 2.15 1.77 1.66 1.88 1.76 0.79", "126 (In2GaZn) 1.83 2.43 3.57 3.31 3.73 3.57 0.35", "127 (In2Zn2) 2.07 2.19 -3.54 -3.38 -3.79 -3.54 0.31", "128 (In3Zn) 1.99 2.31 -2.42 -2.45 -2.51 -2.40 0.20", "129 (InZn3) 1.91 2.29 3.53 3.29 3.71 3.52 0.80", "130 (In4) 2.06 2.44 -1.30 -1.20 -1.37 -1.29 0.66", "131 (In3Zn) 2.01 2.29 2.14 2.07 2.13 2.13 0.75", "132 (In2Zn2) 2.04 2.20 -3.87 -3.66 -4.03 -3.84 0.91", "133 (In2Zn2) 1.94 2.16 -1.55 -1.46 -1.62 -1.54 0.88", "134 (Zn4) 1.89 2.03 2.14 2.09 2.14 2.12 0.87", "135 (Ga2Zn) 1.83 1.95 4.90 4.56 5.05 4.91 0.19", "136 (In2Zn2) 1.95 2.24 -2.42 -2.25 -2.59 -2.43 0.88", "137 (InGa2) 1.85 2.17 3.55 3.31 3.72 3.56 0.54", "138 (In2Zn2) 1.93 2.24 2.13 2.01 2.26 2.14 0.91", "139 (Zn4) 1.90 2.02 -1.72 -1.70 -1.72 -1.70 0.53", "140 (InGaZn) 1.79 2.11 3.19 2.98 3.34 3.19 0.52", "141 (In2Zn) 1.92 2.10 4.10 -3.84 4.30 4.09 0.97", "142 (In2Zn2) 1.99 2.15 -2.34 -2.29 -2.39 -2.33 0.46", "143 (In2Zn2) 1.91 2.26 2.97 2.74 3.19 2.97 0.38", "144 (In3Zn) 1.99 2.26 3.26 3.08 3.35 3.23 0.85", "145 (In3) 2.14 2.21 -1.18 -1.03 -1.32 -1.18 0.70", "146 (In3Zn) 1.96 2.54 -2.74 -2.65 -2.79 -2.71 0.84", "147 (In2Ga) 1.81 2.23 4.53 4.16 4.77 4.53 0.79", "148 (In2Zn2) 2.01 2.32 1.96 1.89 2.03 1.96 0.28", "149 (GaZn2) 1.82 1.95 4.01 3.73 4.18 4.00 0.59", "150 (InZn3) 1.97 2.18 1.40 1.39 1.44 1.39 0.82", "151 (In2Zn2) 1.92 2.33 0.36 0.41 -0.38 0.33 0.52", "152 (InGaZn2) 1.84 2.21 -2.88 -2.71 -3.04 -2.89 0.62", "153 (In3Zn) 2.05 2.44 -2.76 -2.56 -3.01 -2.74 0.20", "154 (InZn3) 1.93 2.08 2.59 2.42 2.71 2.58 0.77", "155 (In3) 2.05 2.14 3.41 3.19 3.62 3.40 0.54", "156 (In2Zn) 1.91 2.09 3.65 3.31 3.89 3.66 0.75", "157 (InZn2) 1.91 2.08 -3.19 -3.02 -3.38 -3.18 0.87", "158 (Zn4) 1.89 2.03 -1.06 -1.07 -1.07 -1.06 0.24", "159 (In3Zn) 2.04 2.25 -2.25 -2.12 -2.42 -2.24 0.27", "160 (In2Zn2) 1.94 2.23 2.73 2.69 2.78 2.72 0.57", "161 (InZn3) 1.94 2.19 -1.48 -1.42 -1.55 -1.47 0.33"], "mean_size_of_C_Q_MHz": {"all": {"r²SCAN": 2.65, "LAK": 2.49, "HSE06": 2.79, "semicore r²SCAN": 2.65}, "the 21 with 3 metals": {"r²SCAN": 3.71, "LAK": 3.44, "HSE06": 3.92, "semicore r²SCAN": 3.71}, "the 69 with 4 metals": {"r²SCAN": 2.33, "LAK": 2.2, "HSE06": 2.45, "semicore r²SCAN": 2.32}}}, "run_times": ["r²SCAN ground state, with core levels and field gradients, in VASP (162 atoms): 599 s on 16 vCPUs (AMD EPYC).", "LAK ground state, with core levels and field gradients, in VASP (162 atoms): 936 s on 16 vCPUs (AMD EPYC).", "HSE06 ground state, with core levels and field gradients, in VASP (162 atoms): 3,767 s on 16 vCPUs (AMD EPYC).", "semicore r²SCAN ground state, with core levels and field gradients, in VASP (162 atoms): 2,584 s on 16 vCPUs (AMD EPYC)."]}